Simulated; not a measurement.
{"formula": "Ba2CaUO6", "space_group": "C2/m", "property": "effective masses", "method": {"name": "r²SCAN without spin–orbit coupling or phonons, as the bare bands' conductivity masses, averaged over each edge's carriers at 300 K", "program": "The DFT code and BoltzTraP2 26.3.1"}, "notes": ["A carrier's mass is the harmonic mean over directions.", "The distance to the next band is the least at one k-point, among the states within 0.1 eV of the edge.", "Values are capped at 50 mₑ. A heavier mass is only rough, and the interpolation's noise can make it far too light.", "In reality an actinide's 5f bands are much changed by spin–orbit coupling and by correlation, which are left out, so the figures for any edge that is made of them are only a rough guide.", "Coordinates of k are in the reciprocal axes of the conventional cell.", "The remaining notes are on the crystal's structure and ground state.", "Where empty 5f levels set the gap, that in r²SCAN can be far narrower than a hybrid functional's, and we haven't tested it against measurement.", "With spin–orbit coupling a gap in r²SCAN is usually too narrow, so it needn't be nearer the real one than the gap without."], "caution": "Some of these results are doubtful; see the notes after them.", "structure": {"cell": {"a": 10.617, "b": 6.117, "c": 6.193, "beta": 125.52}, "sites": [["Ba", "4i", 0.2502, 0, 0.7431], ["Ca", "2a", 0, 0, 0], ["U", "2d", 0, 0.5, 0.5], ["O", "4i", 0.2652, 0, 0.1902], ["O", "8j", 0.0413, 0.2621, 0.3063]], "relaxed_in": "r²SCAN", "starting_structure": "a calculated one from the Alexandria database"}, "values": {"electron_mass_mₑ": "over 50", "electron_masses_by_direction_mₑ": {"at 8° from c": "over 50", "at 8° from the normal to the bc plane": "over 50", "along b": "over 50"}, "electron_density_of_states_mass_mₑ": "over 50", "conduction_bottom_at": "zone-boundary point k = (1, 0, −0.5)", "distance_to_the_next_conduction_band_eV": 0.75, "hole_mass_mₑ": 2.9, "hole_masses_by_direction_mₑ": {"at 12° from the normal to the bc plane": 2.1, "along b": 3.5, "at 12° from c": 3.9}, "hole_density_of_states_mass_mₑ": 7.1, "effective_density_of_valence_states_at_300_K_per_cm3": 4.8e+20, "valence_top_at": "zone-boundary point k = (1, 0, 0)", "distance_to_the_next_valence_band_eV": 0.01}, "ground_state": {"method": "r²SCAN", "program": "dft", "energy_above_hull_meV_per_atom": 0, "magnetic_order": "none"}, "notes_on_the_results": {"notes": ["The conduction band comes within 0.02 eV of its bottom at the zone-boundary point k = (1, 0, 0) too.", "Electrons, whose edge lies at the zone-boundary point k = (1, 0, −0.5): 1400 mₑ at 8° from c, 2200 at 8° from the normal to the bc plane and 2500 along b, with a harmonic mean of 1900. Their band comes within 0.02 eV of that edge at the zone-boundary point k = (1, 0, 0), where the gap counts as direct. Their density-of-states mass, with all bands and valleys, is 54 mₑ. At the edge's own wavevector, the next band lies 0.77 eV higher. Among the states within 0.1 eV of the edge, that vertical distance falls to about 0.75 eV.", "HSE06 puts the conduction bottom at zone-boundary point k = (0.5, 0.5, −0.5), so the electrons' masses may differ from these.", "HSE06 puts the valence top near k = (1, 0.2, 0), so the holes' masses may differ from these."], "on_the_method": {"known_error": "We have no test on bands as narrow as its electrons', whose masses depend strongly on the functional, and whose real carriers often hop as small polarons."}}, "run_times": {"this_property": ["r²SCAN single point with band energies, 2 runs (10 atoms, 60 k-points): 10 s (bands at 1 k-point) and 16 s (bands at 88 k-points) on 4 vCPUs (Intel Xeon).", "r²SCAN single point with band energies, 4 runs (10 atoms, 60 k-points): from 6 s to 23 s (both of those: bands at 320 k-points) on 16 vCPUs, summing to 60 s.", "BoltzTraP2, band interpolation and Boltzmann transport (10 atoms, 5 bands, 614 irreducible k-points): 13 s on 4 vCPUs (Intel Xeon).", "Together these used 19 vCPU-minutes."]}}